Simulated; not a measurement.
{"material": "amorphous Si₀.₆B₀.₄O₁.₈ on monolayer WS₂", "family": "amorphous insulators on monolayer channels", "design": {"channel": "WS2", "host": "Si", "guest": "B", "share": 0.4, "nitrogen": 0}, "what": "one cell of amorphous Si₀.₆B₀.₄O₁.₈", "formula": "B18O81Si27", "method": "Quenched from the melt with the learned potential PET-MAD, which also gave the vibrations, and relaxed with its cell in r²SCAN (our DFT code). The gap with vibrations is from one snapshot, so its difference from the gap at rest is noisy. A gap is at Γ. It passes over one filled level for every 20 anions, and up to as many empty ones that are spread over fewer than ten atoms. The optical permittivity is from r²SCAN in VASP.", "check_against_measurements": {"summary": "This method failed its check, against 20 barriers for holes by photoemission on MoS₂ and WS₂ of one or more layers. A change of insulator was 1.31 eV off (root mean square), where 0.5 was allowed and predicting no change gives 1.28. The values were 1.0 eV off, and the worst, one each of TiO₂ and ZnO, 2.5 eV. Three changes of channel on silica were 0.95 eV off, against 0.57. Six conduction edges by internal photoemission were from 0.4 eV too low to 1.4 eV too high. These figures are from before hydrogen was tethered to the anions in the melt. The channel's gap, which the barrier for electrons subtracts, is unchecked, as are the density, the permittivity and the bonds.", "properties": {}}, "caveats": ["By our own rule, a cell is partly crystallised if its cations' strongest Bragg peak is over half a perfect crystal's. Glassy ones have 0.15 to 0.4 of it, and some lie between.", "The hybrid's gaps of these glasses can miss those of real films by about 2 eV either way. Silica's is 9.9 eV against a measured 8.9 (Afanas'ev and Stesmans, 2000)."], "quench_ps": 13.8, "partly_crystallised": false, "density_g_cm3": 2.037, "optical_permittivity_zz": 2.109, "gap_ev": {"r2scan": 5.924, "hse06": 7.039, "dielectric_dependent_pbe0": 10.115, "dielectric_dependent_pbe0_with_vibrations": 9.915}, "cations": {"B": {"anions_around": 3.056, "median_bond_angstrom": 1.368}, "Si": {"anions_around": 4.0, "median_bond_angstrom": 1.619}}, "largest_force_left_ev_angstrom": 0.063, "structure_from_learned_potential": {"lattice_angstrom": [[12.241, 0.0, 0.0], [0.0, 12.241, 0.0], [0.0, 0.0, 12.241]], "sites_fractional": [["O", 0.2979, 0.0495, 0.6675], ["O", 0.5505, 0.2275, 0.3502], ["O", 0.8285, 0.2383, 0.889], ["O", 0.3646, 0.7428, 0.803], ["O", 0.0221, 0.6161, 0.9603], ["O", 0.6245, 0.4081, 0.4339], ["O", 0.0469, 0.8167, 0.3294], ["Si", 0.105, 0.8252, 0.2131], ["O", 0.6755, 0.9686, 0.916], ["O", 0.8045, 0.2312, 0.082], ["O", 0.7229, 0.5915, 0.4264], ["O", 0.4482, 0.22, 0.1539], ["O", 0.2862, 0.6865, 0.442], ["O", 0.3981, 0.2941, 0.7664], ["Si", 0.9477, 0.9799, 0.5806], ["O", 0.353, 0.5372, 0.5632], ["Si", 0.7631, 0.8025, 0.3221], ["Si", 0.5411, 0.8109, 0.6184], ["O", 0.3042, 0.5451, 0.0114], ["Si", 0.0712, 0.6429, 0.8395], ["O", 0.0756, 0.5666, 0.3414], ["Si", 0.4311, 0.577, 0.0161], ["Si", 0.5575, 0.5168, 0.7999], ["B", 0.6249, 0.9104, 0.44], ["Si", 0.6622, 0.29, 0.3888], ["O", 0.8547, 0.2621, 0.6658], ["B", 0.4692, 0.3285, 0.8463], ["O", 0.1407, 0.4151, 0.9526], ["O", 0.7412, 0.2989, 0.2805], ["B", 0.2954, 0.295, 0.7201], ["B", 0.0256, 0.5879, 0.4389], ["B", 0.2808, 0.1309, 0.591], ["O", 0.3041, 0.1642, 0.9954], ["O", 0.0152, 0.3721, 0.2854], ["Si", 0.2195, 0.4513, 0.0514], ["O", 0.0695, 0.5247, 0.7777], ["B", 0.2552, 0.0428, 0.7692], ["O", 0.7884, 0.8821, 0.069], ["O", 0.4507, 0.7393, 0.5585], ["O", 0.3097, 0.9664, 0.0728], ["Si", 0.8485, 0.2089, 0.5431], ["O", 0.1547, 0.4884, 0.1593], ["B", 0.2702, 0.6778, 0.7607], ["O", 0.7307, 0.2302, 0.4855], ["Si", 0.1895, 0.7136, 0.5329], ["O", 0.488, 0.8389, 0.915], ["B", 0.7965, 0.7776, 0.1069], ["O", 0.24, 0.8321, 0.2263], ["O", 0.9448, 0.2568, 0.463], ["O", 0.7481, 0.7478, 0.2028], ["Si", 0.8924, 0.8075, 0.7623], ["Si", 0.4484, 0.2719, 0.2776], ["O", 0.0529, 0.7363, 0.1334], ["B", 0.8293, 0.6254, 0.4239], ["B", 0.5211, 0.4769, 0.2059], ["O", 0.5493, 0.8699, 0.081], ["O", 0.9664, 0.119, 0.7813], ["O", 0.0017, 0.7382, 0.7786], ["O", 0.2908, 0.3487, 0.0927], ["Si", 0.1084, 0.4074, 0.8238], ["O", 0.2652, 0.053, 0.2719], ["O", 0.9549, 0.5459, 0.1599], ["B", 0.058, 0.8619, 0.4312], ["Si", 0.0484, 0.4902, 0.2373], ["O", 0.5003, 0.5931, 0.4164], ["O", 0.2318, 0.72, 0.6556], ["O", 0.8494, 0.0701, 0.9853], ["O", 0.1215, 0.1959, 0.3519], ["Si", 0.2449, 0.1497, 0.3619], ["B", 0.7287, 0.0096, 0.3072], ["O", 0.4941, 0.5005, 0.1014], ["O", 0.4404, 0.7036, 0.0601], ["O", 0.8613, 0.0776, 0.559], ["O", 0.3102, 0.5653, 0.7512], ["O", 0.2789, 0.2374, 0.6245], ["Si", 0.5606, 0.947, 0.9702], ["O", 0.5621, 0.386, 0.8202], ["O", 0.9152, 0.5616, 0.4528], ["B", 0.06, 0.0769, 0.7392], ["O", 0.982, 0.9374, 0.461], ["Si", 0.2361, 0.9599, 0.1831], ["O", 0.1031, 0.9512, 0.1603], ["O", 0.0838, 0.6315, 0.5215], ["Si", 0.803, 0.9512, 0.9574], ["O", 0.8499, 0.7309, 0.3911], ["O", 0.4809, 0.0491, 0.9701], ["O", 0.4984, 0.5731, 0.9042], ["Si", 0.802, 0.2022, 0.2118], ["O", 0.7983, 0.7167, 0.7603], ["Si", 0.9114, 0.2394, 0.7846], ["O", 0.1388, 0.833, 0.5007], ["O", 0.8041, 0.9271, 0.3024], ["B", 0.7007, 0.6746, 0.7324], ["O", 0.4549, 0.3078, 0.9546], ["O", 0.6733, 0.5775, 0.7816], ["Si", 0.3768, 0.2611, 0.0496], ["O", 0.155, 0.0852, 0.7967], ["O", 0.8948, 0.882, 0.6528], ["O", 0.6086, 0.527, 0.2528], ["O", 0.8719, 0.8895, 0.8654], ["O", 0.8549, 0.7032, 0.0494], ["O", 0.2665, 0.1031, 0.4841], ["O", 0.924, 0.1842, 0.2602], ["O", 0.6363, 0.7294, 0.66], ["Si", 0.972, 0.648, 0.0762], ["B", 0.4387, 0.816, 0.8055], ["O", 0.3138, 0.9967, 0.8534], ["Si", 0.6134, 0.5309, 0.3863], ["B", 0.4866, 0.794, 0.027], ["O", 0.2117, 0.3538, 0.7611], ["B", 0.3811, 0.5424, 0.6711], ["O", 0.4912, 0.5325, 0.6885], ["O", 0.4934, 0.8717, 0.727], ["O", 0.5804, 0.9115, 0.5412], ["Si", 0.0025, 0.2531, 0.3422], ["O", 0.7317, 0.0924, 0.2338], ["O", 0.0048, 0.3277, 0.8086], ["O", 0.6478, 0.0058, 0.3856], ["O", 0.058, 0.0236, 0.6419], ["Si", 0.3463, 0.043, 0.9723], ["B", 0.8273, 0.1803, 0.9848], ["O", 0.3336, 0.2442, 0.3361], ["O", 0.6498, 0.812, 0.3912], ["Si", 0.4, 0.6376, 0.4901], ["O", 0.4602, 0.403, 0.2641], ["O", 0.1924, 0.6867, 0.847]]}, "structure_after_r2scan": {"lattice_angstrom": [[12.126, 0.028, -0.025], [0.028, 12.654, 0.086], [-0.025, 0.086, 11.946]], "sites_fractional": [["O", 0.3076, 0.0597, 0.6654], ["O", 0.5448, 0.2337, 0.3612], ["O", 0.8292, 0.2353, 0.889], ["O", 0.3487, 0.7508, 0.817], ["O", 0.0132, 0.6115, 0.9554], ["O", 0.6314, 0.4093, 0.4385], ["O", 0.0313, 0.8202, 0.3229], ["Si", 0.101, 0.8244, 0.2087], ["O", 0.6849, 0.9463, 0.9257], ["O", 0.7887, 0.2253, 0.0808], ["O", 0.7215, 0.5941, 0.4225], ["O", 0.4636, 0.2266, 0.1498], ["O", 0.2858, 0.6844, 0.4319], ["O", 0.3974, 0.3229, 0.7549], ["Si", 0.9445, 0.9784, 0.5863], ["O", 0.3445, 0.541, 0.5653], ["Si", 0.7602, 0.81, 0.338], ["Si", 0.5431, 0.7978, 0.6124], ["O", 0.3068, 0.5465, 0.0136], ["Si", 0.055, 0.6389, 0.8293], ["O", 0.0859, 0.5531, 0.3433], ["Si", 0.4354, 0.575, 0.0181], ["Si", 0.5624, 0.528, 0.7971], ["B", 0.6069, 0.91, 0.4385], ["Si", 0.6598, 0.2919, 0.3946], ["O", 0.8565, 0.2599, 0.6665], ["B", 0.4768, 0.3383, 0.8346], ["O", 0.1471, 0.4217, 0.9412], ["O", 0.7353, 0.2961, 0.2813], ["B", 0.2956, 0.3083, 0.7064], ["B", 0.0283, 0.5894, 0.4333], ["B", 0.2864, 0.1379, 0.5869], ["O", 0.3218, 0.1574, 0.9965], ["O", 0.009, 0.3706, 0.283], ["Si", 0.2268, 0.4477, 0.0444], ["O", 0.0608, 0.5254, 0.7664], ["B", 0.2666, 0.0457, 0.7695], ["O", 0.8125, 0.8863, 0.0864], ["O", 0.449, 0.7318, 0.5533], ["O", 0.3096, 0.9635, 0.0735], ["Si", 0.8485, 0.2056, 0.5446], ["O", 0.1595, 0.4702, 0.1574], ["B", 0.2619, 0.6851, 0.761], ["O", 0.7274, 0.227, 0.4906], ["Si", 0.1902, 0.7177, 0.524], ["O", 0.4905, 0.8265, 0.9271], ["B", 0.8101, 0.7826, 0.1199], ["O", 0.2349, 0.8374, 0.2339], ["O", 0.943, 0.2539, 0.4618], ["O", 0.7626, 0.753, 0.218], ["Si", 0.8799, 0.8141, 0.7711], ["Si", 0.4489, 0.274, 0.2756], ["O", 0.061, 0.7304, 0.1303], ["B", 0.8262, 0.6327, 0.4289], ["B", 0.5231, 0.4698, 0.2032], ["O", 0.5601, 0.852, 0.095], ["O", 0.9775, 0.1272, 0.7864], ["O", 0.9708, 0.7219, 0.7676], ["O", 0.3033, 0.3459, 0.0706], ["Si", 0.1064, 0.4126, 0.8124], ["O", 0.2544, 0.0535, 0.2663], ["O", 0.9611, 0.5466, 0.1608], ["B", 0.052, 0.8623, 0.427], ["Si", 0.0525, 0.483, 0.2362], ["O", 0.4986, 0.5837, 0.4156], ["O", 0.2349, 0.7255, 0.6488], ["O", 0.8453, 0.0703, 0.9872], ["O", 0.1182, 0.1979, 0.3458], ["Si", 0.2414, 0.1506, 0.3538], ["B", 0.7173, 0.0108, 0.3157], ["O", 0.4985, 0.4885, 0.0939], ["O", 0.4487, 0.6921, 0.0748], ["O", 0.8642, 0.0788, 0.5615], ["O", 0.3067, 0.5769, 0.7572], ["O", 0.2848, 0.2413, 0.6173], ["Si", 0.5688, 0.9283, 0.9812], ["O", 0.5673, 0.4013, 0.8148], ["O", 0.9159, 0.569, 0.4401], ["B", 0.0657, 0.0745, 0.7459], ["O", 0.9795, 0.9351, 0.4657], ["Si", 0.2296, 0.9587, 0.1814], ["O", 0.0977, 0.9444, 0.1489], ["O", 0.0816, 0.6411, 0.5153], ["Si", 0.8149, 0.9494, 0.968], ["O", 0.8393, 0.7409, 0.4207], ["O", 0.494, 0.0312, 0.9843], ["O", 0.5021, 0.582, 0.9029], ["Si", 0.7933, 0.1998, 0.2137], ["O", 0.7634, 0.755, 0.7883], ["Si", 0.9164, 0.2407, 0.7867], ["O", 0.1419, 0.8339, 0.4877], ["O", 0.796, 0.9327, 0.3208], ["B", 0.6972, 0.6872, 0.7325], ["O", 0.4721, 0.2928, 0.9383], ["O", 0.6782, 0.5887, 0.7786], ["Si", 0.3921, 0.258, 0.0389], ["O", 0.1645, 0.0816, 0.8001], ["O", 0.8821, 0.8871, 0.6584], ["O", 0.6101, 0.5202, 0.2501], ["O", 0.8922, 0.8938, 0.8768], ["O", 0.8575, 0.7071, 0.0559], ["O", 0.2676, 0.1082, 0.4794], ["O", 0.9198, 0.1866, 0.2553], ["O", 0.6488, 0.721, 0.6344], ["Si", 0.974, 0.6472, 0.076], ["B", 0.4395, 0.8017, 0.815], ["O", 0.3307, 0.9993, 0.8517], ["Si", 0.6153, 0.5277, 0.3864], ["B", 0.4947, 0.7803, 0.0411], ["O", 0.2051, 0.3631, 0.7387], ["B", 0.3764, 0.553, 0.6746], ["O", 0.4891, 0.5488, 0.6876], ["O", 0.5067, 0.8399, 0.735], ["O", 0.5649, 0.9071, 0.5431], ["Si", 0.9986, 0.2535, 0.3378], ["O", 0.7263, 0.0931, 0.2425], ["O", 0.004, 0.3321, 0.809], ["O", 0.6265, 0.0039, 0.384], ["O", 0.0556, 0.0131, 0.6539], ["Si", 0.3588, 0.0381, 0.9764], ["B", 0.821, 0.1766, 0.9851], ["O", 0.3291, 0.2415, 0.3215], ["O", 0.6364, 0.8159, 0.3896], ["Si", 0.3977, 0.6332, 0.4856], ["O", 0.4592, 0.4013, 0.2647], ["O", 0.1721, 0.6919, 0.8367]]}, "run_times": ["r²SCAN and HSE06 on the channel in our DFT code, 2 runs (3 to 12 atoms): 22 to 28 s each on 16 vCPUs (AMD EPYC, Intel Xeon).", "melt, quench and vibrations of the glass with PET-MAD, 6 runs (126 atoms): 2,717 to 3,313 s each on 4 vCPUs (AMD EPYC).", "r²SCAN relaxation of the glass in our DFT code, 6 runs (126 atoms): 132 to 753 s each on 16 vCPUs (AMD EPYC, Intel Xeon).", "levels of the glass in our DFT code, once with HSE06 and twice with dielectric-dependent PBE0, 6 runs (126 atoms): 256 to 640 s each on 16 vCPUs (AMD EPYC, Intel Xeon).", "melt and quench of the film with PET-MAD, 16 runs (152 atoms): 2,325 to 2,898 s each on 4 vCPUs (AMD EPYC).", "relaxation of the sheet on the film with PET-MAD and D3, 16 runs (188 atoms): 467 to 766 s each on 4 vCPUs (AMD EPYC).", "r²SCAN+rVV10 relaxation of the stack in our DFT code, 16 runs (188 atoms): 66 to 157 s each on 16 vCPUs (AMD EPYC, Intel Xeon)."]}